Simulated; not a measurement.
{"title": "Diffusion of Ga through ScAl, by Sc vacancies", "series": ["Ga in intermetallic compounds, on a host atom's site", "Guests in ScAl, on the Sc site"], "method": "Plane-wave PAW DFT in our DFT code, in a neutral periodic cell of the ideal crystal, of fixed size, at 0 K, with no zero-point energy or spin–orbit coupling. The learned potential PET-OMat-S 1.0 proposed starting structures, and gives none of the values. r²SCAN relaxed them with quicker settings: a 2×2×2 k-mesh, a smearing of 0.2 eV, coarser grids, larger cores for a host's late metals, and plane waves that fade out around 390 eV. r²SCAN's energies are single points at those structures, on a 5×5×5 mesh (interpolated from a coarser one) with that cutoff at 390 eV and a search for lower electronic and magnetic states, and are extrapolated from a smearing of 0.1 eV to none. PBEsol, RPBE and optB86b-vdW gave single points on the coarse mesh, with spin only where r²SCAN has moments and with those structures stretched to each one's own lattice, and take r²SCAN's correction for the mesh.", "search": "The potential found 10 forms and tried 53 paths between them. r²SCAN then made 10 relaxations, screened the saddles that could matter by single points, and made 6 climbing-image elastic bands, from bent starts. No saddle's vibrations were calculated. The search allows one vacancy, within 6.1 Å of the guest, and at most one host atom on a wrong site, so it leaves out clusters of vacancies. This is diffusion through the perfect lattice, while in a real film grain boundaries are often much faster.", "definitions": "The migration barrier is the highest saddle of the lowest path found on which the guest can travel without end, over the defect's lowest form. The pair has to travel as a whole, so the vacancy must also get round the guest, or leave it and come back. A binding energy is positive where the two attract. The activation energies are the highest saddle over the lone guest on its site, with and without the cost of making the vacancy, and hold at low temperature while few guests are paired. But where a vacancy costs less than the binding energy, most guests on these sites are paired in equilibrium, so the one with equilibrium vacancies counts from the pair, and equals the migration barrier. Clusters aren't allowed for. A guest that prefers another sort of site has to pay that difference too. A removed host atom goes to a reservoir at either of two limits. Each is where the host meets that pure element (hexagonal close-packed Sc; face-centred cubic Al) or, if that comes first, where the other element's vacancies cost nothing. Each method has its own limits, which are named as in r²SCAN. These are outer bounds, which ignore antisites, the host's other compounds and any that the guest would form. A relaxation volume is by how much the defect would swell a free crystal, and directions are on the conventional cell's three axes.", "known_errors": "Against measurements, the main method's activation energies with equilibrium vacancies, taken at a pure element's chemical potential or midway between the two and not at these records' narrower limits, were 51% off on average (2.25 eV, and at worst 101% too high, for Mo in MoSi₂) for 10 cases in TiC, ZrC, NbC, NiAl, MoSi₂, TiSi₂, CoSi₂ and TiN, and 9 were too high. That misses our mark for the values. The other functionals erred alike. The cell's size and the search's limits explain a part. The rest, which wasn't tested, is probably that real samples are off stoichiometry, and diffuse by clusters of defects or along boundaries. So diffusion in a real film may be many decades faster. The barrier wasn't checked apart from the other terms. In tests, a final mesh 1.6 times as dense moved 9 barriers by 0.01 eV on average (0.4% of their size, and 0.03 eV at most), and 21 vacancies' formation energies by 0.03 eV on average (1.4% of their size, and 0.13 eV at most). Cells of twice the size moved 14 barriers by 0.09 eV on average (3.0% of their size, and 0.39 eV at most), and 12 vacancies' formation energies by 0.07 eV on average (2.3% of their size, and 0.29 eV at most). VASP in our DFT code's place moved 7 barriers by 0.01 eV on average (0.3% of their size, and 0.02 eV at most), and 4 vacancies' formation energies by 0.01 eV on average (0.3% of their size, and 0.02 eV at most). The search can miss a lower path or form. Of 53 routes that a test searched again, twice as hard and with other potentials, 4 ended with a saddle or a resting form over 0.1 eV lower, and 2 with one that much higher, by up to 23% of the barrier. Binding energies are less sure in proportion. The denser mesh moved 7 of them by 0.03 eV on average (9% of their size, and 0.06 eV at most), and the larger cells moved 10 by 0.04 eV (10%, and 0.14 eV at most).", "doubts": ["Some of these results are doubtful; see the notes after them."], "host": {"name": "ScAl", "structure": "CsCl type", "space_group": "Pm-3m (221)", "r²SCAN lattice constants, Å": [3.371, 3.371, 3.371], "r²SCAN bulk modulus, GPa": 81, "supercell": "108 sites, at least 14.3 Å from their images", "formation energy, eV per atom": {"r²SCAN": -0.49, "PBEsol": -0.47, "RPBE": -0.43, "optB86b-vdW": -0.48}, "r²SCAN mean Bader charges, e": {"Sc": 1.28, "Al": -1.28}, "r²SCAN chemical potentials, in eV from the pure elements'": {"Sc-rich": {"Sc": 0.0, "Al": -0.98}, "Al-rich": {"Sc": -0.98, "Al": 0.0}}}, "values": {"migration barrier, eV": {"r²SCAN": 1.36, "PBEsol": 1.4, "RPBE": 1.16, "optB86b-vdW": 1.3}, "vacancy's formation energy, eV": {"against pure Sc": {"r²SCAN": 1.25, "PBEsol": 1.28, "RPBE": 1.04, "optB86b-vdW": 1.15}, "Sc-rich": {"r²SCAN": 1.25, "PBEsol": 1.28, "RPBE": 1.04, "optB86b-vdW": 1.15}, "Al-rich": {"r²SCAN": 0.26, "PBEsol": 0.35, "RPBE": 0.17, "optB86b-vdW": 0.2}}, "activation energy with equilibrium vacancies, eV": {"Sc-rich": {"PBEsol": 2.28, "RPBE": 1.88, "optB86b-vdW": 2.08}, "Al-rich": {"r²SCAN": 1.36, "PBEsol": 1.4, "RPBE": 1.16, "optB86b-vdW": 1.3}}, "r²SCAN binding energy of a pair 5.84 Å apart, partly with the quicker settings, eV": 0.04, "the path's highest hop that moves the guest": {"in which": "an atom of Al moves 2.45 Å and the guest moves 2.37 Å", "its top over the lowest pair, eV": {"r²SCAN": 1.13, "PBEsol": 1.09, "RPBE": 0.95, "optB86b-vdW": 1.02}}, "directions": "That barrier is for travel in all three dimensions."}, "rates": {"about": "Each is log₁₀ of a rate in s⁻¹, as ν exp(−E/kT) with that functional's energy. ν is 3.1 THz, the frequency in a sine-shaped well of the limiting hop's r²SCAN height, length and mass. That leaves out the entropy and the number of equivalent hops, which can add two or more decades, and an error of 0.1 eV is 0.75 decades at 400 °C.", "one pair's passages over the highest saddle": {"100 °C": {"r²SCAN": -5.9, "PBEsol": -6.4, "RPBE": -3.2, "optB86b-vdW": -5.1}, "400 °C": {"r²SCAN": 2.3, "PBEsol": 2.0, "RPBE": 3.8, "optB86b-vdW": 2.8}, "800 °C": {"r²SCAN": 6.1, "PBEsol": 5.9, "RPBE": 7.0, "optB86b-vdW": 6.4}}}, "the lowest form, in r²SCAN": {"form": "The guest is on a site of Al, 0.49 Å from its centre. Empty or shared site: Sc (2.4 Å from the guest). An atom of Al (2.8 Å from the guest) stands on a site of Sc.", "guest's nearest atoms' distances, Å": {"Al": [2.83, 2.85, 2.86, 2.93], "Sc": [2.84, 2.84, 2.92, 2.92, 3.0, 3.28]}, "guest's Bader charge, e": -1.3, "guest's Bader volume, Å³": 25.4, "guest's moment, μB": 0.0, "relaxation volume, Å³": -17.6, "atoms around the guest (x y z from it, Å)": "Al -1.40 -1.40 2.02; Sc 2.06 -1.39 -1.39; Sc -1.39 2.06 -1.39; Al -2.85 0.02 0.04; Al 0.02 -2.86 0.04; Sc -1.38 1.77 1.86; Sc 1.77 -1.38 1.87; Al 0.08 0.08 -2.93; Sc 1.88 1.88 -1.37; Sc 1.89 1.88 1.91"}, "the highest saddle, in r²SCAN": {"on a hop in which": "an atom of Sc moves 3.62 Å", "that atom's nearest atoms' distances, Å": {"Ga": [2.7], "Al": [2.71, 2.71, 2.79]}, "guest's nearest atoms' distances, Å": {"Al": [2.68, 2.87, 2.88, 3.21, 3.34], "Sc": [2.7, 2.79, 2.84, 2.85, 2.91, 2.92]}, "guest's Bader charge, e": -1.65, "guest's Bader volume, Å³": 25.5, "guest's moment, μB": 0.0, "relaxation volume, Å³": -7.5, "atoms around the guest (x y z from it, Å)": "Al -1.35 1.88 1.35; Sc 1.91 -0.08 -1.90; Sc -1.31 -2.08 1.31; Sc -1.34 1.53 -1.98; Sc 1.98 1.54 1.35; Al -2.87 -0.04 -0.11; Al 0.12 -0.04 2.88; Sc -1.33 -1.63 -2.02; Sc 2.02 -1.64 1.33; Al 0.62 3.09 -0.62; Al 0.68 -3.20 -0.68"}, "path": {"about": "Energies here are r²SCAN's with the quicker settings, over form A, which is the lowest with the final ones. These hops can be repeated without end, and each round advances the guest by 2.38 Å along [1 1 0] on average.", "forms": {"A": {"energy, eV": 0.0, "form": "The guest is on a site of Al, 0.49 Å from its centre. Empty or shared site: Sc (2.4 Å from the guest). An atom of Al (2.8 Å from the guest) stands on a site of Sc."}, "B": {"energy, eV": 0.15, "form": "The guest is on a site of Al, 0.65 Å from its centre. Empty or shared site: Sc (2.3 Å from the guest). An atom of Al (3.5 Å from the guest) stands on a site of Sc."}, "C": {"energy, eV": 0.37, "form": "The guest is on a site of Al, 0.47 Å from its centre. Empty or shared site: Sc (2.5 Å from the guest). An atom of Al (3.1 Å from the guest) stands on a site of Sc."}, "D": {"energy, eV": 0.58, "form": "The guest is on a site of Sc, 0.1 Å from its centre. Empty site: Sc (4.7 Å from the guest)."}}, "hops": [{"from": "B", "to": "C", "in which": "an atom of Sc moves 3.62 Å", "top, eV": 1.3}, {"from": "C", "to": "D", "in which": "an atom of Al moves 2.45 Å and the guest moves 2.37 Å", "top, eV": 1.12}, {"from": "D", "to": "C", "in which": "an atom of Al moves 2.45 Å and the guest moves 2.37 Å", "top, eV": 1.12}, {"from": "C", "to": "C", "in which": "an atom of Al moves 2.5 Å and an atom of Al moves 2.5 Å", "top, eV": 1.32}, {"from": "C", "to": "B", "in which": "an atom of Sc moves 3.62 Å", "top, eV": 1.3}]}, "notes_on_the_results": {"doubts": ["With the highest saddle the whole cell distorts (its far half by 0.16 Å), so that energy may depend much on the cell's size.", "A host atom's hop limits the path, and atoms can take wrong sites well under its top. Cycles with two host atoms on wrong sites weren't tried, so the barrier is an upper bound.", "The host's atoms are arranged otherwise in the lowest pair than round the lone vacancy. The other methods take r²SCAN's choice for each, which may itself make their binding energies differ."]}, "run_times": ["r²SCAN relaxation of the perfect supercell, in our DFT code (108 atoms): 83 s on 16 vCPUs (AMD EPYC).", "r²SCAN single points at the full cutoff, on the fine mesh with a search for lower electronic states, and on the coarse mesh, in our DFT code, 9 runs (107 to 108 atoms): 26 to 35 s each on one H100.", "single points in PBEsol, RPBE, optB86b-vdW, in our DFT code, 4 runs (107 to 108 atoms): 11 to 41 s each on one H100.", "relaxations of a reference crystal or molecule in each functional, in our DFT code, 8 runs (1 to 8 atoms): 5 to 217 s each on 8 vCPUs (AMD EPYC, Intel Xeon).", "a search for forms and paths with the learned potential PET-OMat-S 1.0, which only proposes structures (107 atoms): 347 s on 8 vCPUs (Intel Xeon).", "a stretch of the search for the lowest path, which is many r²SCAN relaxations and elastic bands, in our DFT code (107 atoms): 149 s on one H100.", "a search for single sites' forms with the learned potential PET-OMat-S 1.0, which only proposes structures, 2 runs (107 to 108 atoms): 50 to 115 s each on 4 vCPUs (AMD EPYC, Intel Xeon).", "r²SCAN relaxations of one site, in our DFT code, 2 runs (107 to 108 atoms): 159 to 174 s each on 8 vCPUs (AMD EPYC, AMD EPYC 9755)."]}